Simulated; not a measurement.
{"formula": "YS2Br2", "space_group": "P-1", "property": "band gap", "method": {"name": "HSE06, without phonons or spin–orbit coupling, but for the values that name the coupling", "program": "dft", "known_error": "In our tests on 150 semiconductors to which it gave 1 to 4 eV, HSE06 missed the measured gap by 0.3 eV on average, and was up to about 1 eV too narrow in ionic ones."}, "notes": ["HSE06's band edges were sought on its k-mesh, at points where the ground state's bands lie at or near their edges, and where its own levels pointed to a narrower gap. So a place that symmetry doesn't fix is usually taken from those bands, and is only rough.", "Coordinates of k are in the reciprocal axes of the conventional cell."], "values": {"band_gap_eV": 2.4, "gap_type": "indirect", "valence_top_at": "zone-boundary point k = (0, 0.5, −0.5)", "conduction_bottom_at": "near k = (−0.09, 0.11, 0.16)", "least_direct_gap_eV": 2.45, "least_direct_gap_at": "near k = (0.05, 0.19, −0.32)", "band_gap_with_spin_orbit_eV": 2.39}, "structure": {"cell": {"a": 7.267, "b": 7.616, "c": 7.511, "alpha": 117.7, "beta": 88.95, "gamma": 118.51}, "sites": [["Y", "2i", 0.1656, 0.3327, -0.0017], ["S", "2i", 0.0487, 0.1575, 0.2689], ["S", "2i", 0.2134, 0.9632, 0.9359], ["Br", "2i", 0.1464, 0.7192, 0.2787], ["Br", "2i", 0.4129, 0.3918, 0.7202]], "relaxed_in": "r²SCAN+rVV10", "starting_structure": "a calculated one from the Open Quantum Materials Database"}, "ground_state": {"method": "r²SCAN+rVV10", "program": "dft", "energy_above_hull_meV_per_atom": 57, "band_gap_eV": 1.72, "magnetic_order": "none"}, "notes_on_the_results": {"notes": ["The gap with spin–orbit coupling is HSE06's, less the 0.01 eV that the coupling takes from the gap in r²SCAN on this structure."]}, "run_times": {"this_property": ["HSE06 single point with band energies (10 atoms, 36 k-points, bands at 10 k-points): 13 s on 16 vCPUs (Intel Xeon).", "r²SCAN single point (10 atoms, 36 k-points): 8 s on 4 vCPUs (Intel Xeon).", "r²SCAN single point (10 atoms, 5×5×5 k-mesh): 8 s on 16 vCPUs (Intel Xeon).", "r²SCAN single point with band energies, 2 runs (10 atoms, 36 k-points): 4 s (bands at 155 k-points) and 9 s (bands at 69 k-points) on 16 vCPUs.", "r²SCAN+SOC single point with band energies (10 atoms, 36 k-points, with a search for the band edges over many further k-points): 8 s on 16 vCPUs (Intel Xeon).", "Together these used 12 vCPU-minutes.", "Of these, the runs added for a study of the band edges with spin–orbit coupling (methods run: r²SCAN, r²SCAN+SOC) used 8.3 vCPU-minutes.", "A calculation may also rest on runs that weren't added for it."]}}